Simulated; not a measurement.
{"what": "Modifying a surface, as before an etch: added HBr, on bare 4H-SiC(11-20)", "coverage": "16 HBr molecules in the cell, which is 14.9 per nm², or 8 for each (1×1) cell of the unreconstructed face", "series": "The coverage changes, through 1, 4, 8, 12 and 16 in the cell.", "method": "Plane-wave PAW DFT in our DFT code, with a smooth cutoff centred on 570 eV, a Γ-centred 3×3 mesh, a dipole correction, and Gaussian smearing of 0.02 eV, extrapolated to zero. Slabs and gases were relaxed in r²SCAN+rVV10. RPBE, rev-vdW-DF2 and HSE06 are single points on the r²SCAN+rVV10 structures and lattice, and of those only rev-vdW-DF2 has dispersion. The cell keeps the untreated lattice, so a modified layer can be strained. Energies have no zero-point, thermal or spin–orbit terms, and none is a barrier. Each slab's energy had a search for lower electronic states, spin-polarised ones included (a lighter one in HSE06). Each gas is the lowest of a few shapes, in each functional's own lowest spin, which needn't be the measured ground state.", "starting_surface": "C₅₆Si₅₆, over 107.2 Å². The slab was cut from the bulk crystal, with 7 atomic layers and a bare, relaxed back. The lowest 3 are held. The best arrangements from annealing with the learned potential PET-MAD-S were at most 0.01 eV lower in DFT.", "search": "Basin hopping with short anneals, on the learned potentials PET-MAD-XS and PET-MAD-S (1.6), which have no spin, tried 17,318 structures, with the added atoms on the surface, in its bonds and beneath it. From the lowest, 200 more were tried on another learned potential. The lowest structures at a neighbouring coverage (after a further search) and with other added elements were also tried here, first on a learned potential. The surface's own atoms could move, but none was added or lost. A structure didn't count if a molecule had come off (but for a hydride that hydrogen bonds hold), if two like added atoms had bonded, if one lay among the held atoms, or if it stood over 6 Å above the starting top. As that limit had refused lower structures here, a last search of 3,657 more, and then on the other potential, allowed 9 Å. DFT calculated 25 of them and relaxed 13, with PET-MAD-S choosing the optimiser's steps. The lowest in this cell needn't be the real surface's form, nor one that it can reach.", "known_errors": "This kind's check against measurements passed for structures, and missed for energies and levels. In r²SCAN+rVV10, 25 bond lengths of adatoms on metals, Si and Ge were off by a mean 1.3% (0.03 Å), and the commonest site was right in all 30 layers, though for I on Ni(100) the lowest structure was a rebuilt one, and not the measured overlayer. It overbound H, O, Cl and I on metals by a mean 12% of the bond to the free atom (0.41 eV in 14 cases, against a mark of 8%), and by 28% in the four with a halogen. On those 14, rev-vdW-DF2 erred by 12% and RPBE by 5%. They take the lowest calculated coverage, which can be below the measured one. In r²SCAN+rVV10, eight changes of a work function, ionisation energy or electron affinity were off by a mean 38% (0.51 eV, against a mark of 25%), and 11 of 12 measured signs were right. The largest error was 87% (2.6 eV), for O on diamond, where the search found a rebuilt layer that the real surface needn't have. No binding energy was checked on a semiconductor. Against nine measured enthalpies of reactions among main-group gases, the bare electronic energies were off by a mean 2% (0.16 eV) in r²SCAN+rVV10, 8% in RPBE, 5% in rev-vdW-DF2 and 2% in HSE06. Against four of tungsten's fluorides, which also lack spin–orbit coupling, r²SCAN+rVV10 overbound by a mean 7% (0.9 eV). Removal energies haven't been checked against measurements, and aren't etch rates. They can jump by several eV between coverages, with how well the hole heals. Of about 1,600 whose remaining atoms another calculation also reached, a fifth were over 10% lower with the rest in its lowest known form. RPBE's removal energies can be far below the others'. In one test each on Si, TiN and HfO₂, relaxing the slabs in RPBE at its own volume raised them by 1, 5 and 19% (up to 0.65 eV), which closed under a fifth of that difference. A second search, twice as hard and from another seed, ended over 0.05 eV a cell above or below the first in 3 of 78 plain overlayers, and in 33 of 76 rebuilt layers. Those 33 differed by a median 3% of the mean reaction energy (0.04 eV), and four by over 10%. On the same structures and one k-point, VASP differed from our DFT code by a mean 0.7% in both 173 reaction energies (0.01 eV) and 100 removal energies (0.03 eV). Lower structures can still have been missed. A rebuilt layer's shift of levels depends on the structure that its search ended in, which all the methods share. In 76 such layers a second search moved it by a mean 22% (0.24 eV) in r²SCAN+rVV10, and by up to 2 eV, with a change of sign. It moved 78 plain overlayers' shifts by a mean 4%, and seven of those by 0.05 to 0.5 eV.", "lowest_structure_in_r²SCAN+rVV10": "Back bonds broken in the cell: 14. Added atoms that lie beneath a neighbour: 0. Atoms other than H, N, O, S and halogens that lie over 1.2 Å from the starting places that they best match: 2 C (up to 4.9 Å; 2 lifted by over 1.5 Å, and at most 3.7) and 4 Si (up to 5.9 Å; 4 lifted by over 1.5 Å, and at most 5.4). Still whole: 0 of the 16 HBr. New bonds among the surface's own atoms: 6 C–Si.", "reaction_energies_eV (negative is downhill)": [{"reaction": "HBr(g) → HBr(surface, split or whole)", "mean_from_the_starting_surface": {"r²SCAN+rVV10": -1.9, "RPBE": -1.21, "rev-vdW-DF2": -1.75, "HSE06": -1.61}, "methods_on_its_sign": "they agree", "mean_from_12_to_16_in_the_cell": {"r²SCAN+rVV10": -0.58, "RPBE": 0.01, "rev-vdW-DF2": -0.49, "HSE06": -0.28}}], "taking_off_an_atom": {"about": "The energy to take one atom of the surface into the gas, alone or with ligands from within 5 Å. PET-MAD-S ranked up to 12 unlike atoms that have enough within that reach, mostly with only their own and the nearest others, and DFT relaxed what the easiest of those left behind. That had no further search, so each value is an upper bound on its reaction's energy in this cell. A lone atom was taken from a modified site. Bonds and moves are net changes, since a like atom can drop into the hole. Only these products were tried.", "from_this_surface": [{"leaves_as": "SiBr₃(g)", "its_unpaired_electrons_in_r²SCAN+rVV10": 1, "energy_eV": {"r²SCAN+rVV10": 3.5, "RPBE": 2.1, "rev-vdW-DF2": 3.48, "HSE06": 2.9}, "methods_on_the_sign": "they agree", "bonds_cut": {"C–Si": 1}, "its_ligands": "It had 3 of its 3 ligands already.", "atoms_tried": 2, "largest_move_of_the_rest_Å": 0.44}, {"leaves_as": "SiBr₄(g)", "its_unpaired_electrons_in_r²SCAN+rVV10": 0, "energy_eV": {"r²SCAN+rVV10": 1.74, "RPBE": -0.34, "rev-vdW-DF2": 1.52, "HSE06": 0.79}, "methods_on_the_sign": "they disagree, though the two with dispersion agree", "bonds_cut": {"C–Si": 1, "Si–Br": 1}, "its_ligands": "It had 3 of its 4 ligands, and took 1 from other atoms.", "atoms_tried": 1, "largest_move_of_the_rest_Å": 3.6}], "from_the_starting_surface": [{"leaves_as": "Si(g)", "its_unpaired_electrons_in_r²SCAN+rVV10": 2, "energy_eV": {"r²SCAN+rVV10": 7.31, "RPBE": 6.17, "rev-vdW-DF2": 6.78, "HSE06": 7.17}, "methods_on_the_sign": "they agree", "bonds_cut": {"C–Si": 3}, "net_bonds_gained_by_the_rest": {"C–C": 2, "C–Si": -2}, "atoms_tried": 3, "largest_move_of_the_rest_Å": 2.42, "with_the_rest_in_its_lowest_known_form": {"about": "Another calculation reached a lower structure of the remaining atoms, by taking SiS off the surface with added S (1 in the cell). Getting there from this one may take several hops, which weren't calculated.", "energy_eV": {"r²SCAN+rVV10": 7.08, "RPBE": 5.91, "rev-vdW-DF2": 6.54, "HSE06": 6.98}}}], "gave_no_value": ["CBr₄"]}, "the_modified_layer": {"about": "All in r²SCAN+rVV10, as means over each group. For the surface's own atoms, two numbers are the values before and after the modification. Bonds are judged by distance. A back bond joins two of the starting surface's atoms, other than H and terminal groups, and counts as broken once it's 25% longer or another atom has gone into it. ICOHP (more negative for a stronger covalent bond, and not a bond energy) and the bond order ICOBI come from our DFT code's own, still provisional projection, and compare only between bonds of the same elements. Bader's charges are left out where their basins are in doubt. Löwdin's depend on the projection, and show only trends.", "added_atoms": [{"atoms": "16 Br, bonded to 1 Si", "height_over_those_Å": 1.08, "Bader_charge_e": -0.7, "Löwdin_charge_e": -0.17, "Br–Si": {"length_Å": 2.227, "range_Å": [2.21, 2.27], "ICOHP_eV": -6.43, "ICOBI": 0.87}}, {"atoms": "16 H, bonded to 1 C", "height_over_those_Å": 0.52, "Bader_charge_e": 0.06, "Löwdin_charge_e": 0.2, "H–C": {"length_Å": 1.088, "ICOHP_eV": -8.45, "ICOBI": 0.87}}], "lowest_and_highest_added_atom_over_the_starting_top_Å": [-0.75, 7.0], "mean_distance_to_the_nearest_like_added_atom_Å": {"H": 1.86, "Br": 3.35}, "the_surface's_atoms": [{"atoms": "8 C, bonded to 1 H of the added atoms", "rise_Å": 0.0, "Bader_charge_e": [-2.82, -2.22], "change_of_Löwdin_charge_e": 0.08, "back_bonds_an_atom": {"before": 3.5, "kept": 2.8, "broken": 0.8, "new": {"Si": 0.2}}, "kept_back_bonds": {"to": "Si", "length_Å": [1.849, 1.866], "ICOHP_eV": [-7.71, -7.32], "ICOBI": [0.901, 0.843]}}, {"atoms": "2 C, bonded to 2 H of the added atoms", "rise_Å": 0.01, "Bader_charge_e": [-2.74, -1.58], "change_of_Löwdin_charge_e": 0.14, "back_bonds_an_atom": {"before": 3.0, "kept": 2.0, "broken": 1.0}, "kept_back_bonds": {"to": "Si", "length_Å": [1.807, 1.827], "ICOHP_eV": [-8.28, -7.71], "ICOBI": [0.957, 0.871]}}, {"atoms": "2 lifted C, bonded to 2 H of the added atoms", "rise_Å": 3.71, "Bader_charge_e": [-2.78, -1.47], "change_of_Löwdin_charge_e": 0.2, "back_bonds_an_atom": {"before": 3.0, "kept": 0.0, "broken": 3.0, "new": {"Si": 2.0}}}, {"atoms": "6 Si, bonded to 1 Br of the added atoms", "rise_Å": 0.12, "Bader_charge_e": [2.79, 2.85], "change_of_Löwdin_charge_e": -0.09, "back_bonds_an_atom": {"before": 3.3, "kept": 3.0, "broken": 0.3}, "kept_back_bonds": {"to": "C", "length_Å": [1.827, 1.865], "ICOHP_eV": [-8.01, -7.21], "ICOBI": [0.953, 0.848]}}, {"atoms": "2 lifted Si, bonded to 2 Br of the added atoms", "rise_Å": 2.26, "Bader_charge_e": [2.74, 2.74], "change_of_Löwdin_charge_e": -0.16, "back_bonds_an_atom": {"before": 3.0, "kept": 0.0, "broken": 3.0, "new": {"C": 2.0}}}, {"atoms": "2 lifted Si, bonded to 3 Br of the added atoms", "rise_Å": 5.41, "Bader_charge_e": [2.76, 2.75], "change_of_Löwdin_charge_e": -0.24, "back_bonds_an_atom": {"before": 3.0, "kept": 0.0, "broken": 3.0, "new": {"C": 1.0}}}], "broken_back_bonds_in_the_cell": 14}, "levels_eV": {"about": "The edges are the highest filled and lowest empty levels on the mesh, from the vacuum over the top face. The whole slab's are often states of its untreated back, so the upper half's take only levels with a third or more of their weight above about the starting slab's middle, and can jump by 1 eV or more as a level crosses that share. They are a thin slab's, which may be surface states, and aren't the bulk's ionisation energy or electron affinity.", "edges": {"r²SCAN+rVV10": {"before": {"whole_slab": [-5.64, -4.63], "upper_half": [-5.64, -4.63]}, "after": {"whole_slab": [-6.4, -5.08], "upper_half": [-6.77, -3.56]}}, "HSE06": {"before": {"whole_slab": [-5.95, -4.39], "upper_half": [-5.95, -4.39]}, "after": {"whole_slab": [-6.83, -4.93], "upper_half": [-7.22, -3.47]}}}, "rise_of_the_vacuum_level_over_the_held_atoms'_potential": {"r²SCAN+rVV10": 0.61, "RPBE": 0.6, "rev-vdW-DF2": 0.49, "HSE06": 0.71}}, "other_structures": {"others_that_r²SCAN+rVV10_relaxed_to_within_0.01_to_0.2_eV_a_cell": 1, "some_with_other_sites_or_bonds (which needn't be the next lowest)": [{"r²SCAN+rVV10_energy_above_this_one_eV_a_cell": 3.9, "added_atoms": "16 H bonded to 1 C; 14 Br bonded to 1 Si; 1 Br bonded to 1 Si, with at least one of those over 0.6 Å above it; 1 Br bonded to 2 Si. Broken bonds of the surface's own: 17. New ones: 6."}]}, "structure": {"about": "Relaxed in r²SCAN+rVV10, in Cartesian Å, and without its 64 deepest atoms.", "cell": [[10.652, 0.0, 0.0], [0.0, 10.068, 0.0], [0.0, 0.0, 29.0]], "added": ["Br 3.38 0.85 18.29", "Br 8.70 0.87 18.29", "Br 6.22 8.98 16.74", "Br 0.89 8.98 16.74", "Br 0.95 2.58 16.44", "Br 6.27 2.58 16.44", "H 9.30 9.85 15.29", "H 3.97 9.85 15.29", "H 3.85 1.51 15.03", "H 9.17 1.51 15.03", "Br 2.62 7.97 13.57", "Br 7.95 7.98 13.56", "Br 0.48 0.65 13.48", "Br 5.81 0.65 13.48", "Br 10.29 5.49 13.44", "Br 4.96 5.49 13.44", "Br 2.69 3.18 13.29", "Br 8.01 3.18 13.29", "H 7.64 5.11 12.08", "H 2.31 5.10 12.08", "H 0.44 2.74 12.08", "H 5.77 2.74 12.08", "H 9.59 0.24 11.56", "H 4.26 0.24 11.55", "Br 5.30 8.18 11.54", "Br 10.63 8.18 11.54", "H 1.80 6.57 11.39", "H 7.12 6.58 11.38", "H 7.57 7.86 10.55", "H 2.25 7.86 10.55", "H 5.74 0.31 10.54", "H 0.41 0.31 10.54"], "others": ["Si 2.14 0.71 16.47", "Si 7.47 0.72 16.47", "C 3.28 0.57 15.00", "C 8.61 0.58 15.00", "Si 2.62 0.11 13.27", "Si 7.94 0.12 13.27", "C 8.57 0.63 11.50", "C 3.25 0.63 11.50", "Si 8.83 2.48 11.29", "Si 3.50 2.48 11.29", "Si 5.39 4.95 11.28", "Si 0.06 4.96 11.28", "C 1.81 5.51 11.21", "C 7.13 5.51 11.21", "C 10.57 3.10 11.19", "C 5.24 3.10 11.19", "Si 2.63 10.06 9.79", "Si 7.95 10.06 9.79", "C 4.46 5.63 9.75", "C 9.79 5.63 9.75", "C 2.64 3.12 9.75", "C 7.97 3.12 9.75", "Si 2.69 5.00 9.70", "Si 8.02 5.00 9.70", "Si 0.87 2.51 9.69", "Si 6.19 2.51 9.69", "Si 4.41 7.50 9.64", "Si 9.74 7.50 9.64", "C 8.04 8.21 9.63", "C 2.72 8.21 9.63", "C 0.91 0.65 9.63", "C 6.23 0.65 9.63", "C 3.55 0.62 8.23", "C 8.87 0.62 8.23", "Si 3.55 2.50 8.20", "Si 8.88 2.50 8.20", "Si 0.02 5.02 8.19", "Si 5.35 5.02 8.19", "C 7.12 5.65 8.18", "C 1.80 5.64 8.18", "Si 5.31 10.06 8.17", "Si 10.64 10.06 8.17", "C 5.34 8.16 8.17", "C 0.01 8.16 8.17", "Si 7.11 7.54 8.16", "Si 1.78 7.54 8.16", "C 10.65 3.15 8.16", "C 5.32 3.15 8.16"]}, "run_times": ["r²SCAN+rVV10 relaxation of the starting surface in our DFT code, with other functionals' single points (112 atoms): 855 s on 16 vCPUs (Intel Xeon).", "r²SCAN+rVV10 relaxations of a gas in our DFT code, with other functionals' single points, 4 runs (1 to 5 atoms): 101 to 470 s each on 8 vCPUs (AMD EPYC, Intel Xeon).", "relaxations with the treatment undone, on the learned potential PET-MAD-S (1.6): 21 s on 16 vCPUs (AMD EPYC 9755).", "r²SCAN+rVV10 relaxations of the surfaces that products leave behind, in our DFT code, with other functionals' single points, 3 runs (111 to 140 atoms): 2,467 to 6,877 s each on 16 vCPUs (AMD EPYC 9755, Intel Xeon).", "HSE06 single points in our DFT code, from r²SCAN+rVV10's states, 2 runs (112 to 139 atoms): 55 to 107 s each on one H100.", "basin hopping on the learned potentials PET-MAD-XS and PET-MAD-S (1.6), 4 runs (144 atoms): 714 to 6,910 s each on 16 vCPUs (AMD EPYC, Intel Xeon).", "random changes to structures, with no calculation, 2 runs: 8 to 11 s each on 4 vCPUs (AMD EPYC).", "relaxations with a learned potential, and not DFT, 4 runs (144 atoms): 1 to 29 s each on one shared H100.", "r²SCAN+rVV10 relaxations of a coverage's candidates in our DFT code, with other functionals' single points, 2 runs (144 atoms): 1,664 to 2,097 s each on 16 vCPUs (AMD EPYC, Intel Xeon 6975P-C)."]}